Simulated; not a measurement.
{"series": "Wet etching by H₂O₂, as an oxidant, with 2 further water molecules: Si–SiH₃, with H or SiH₃ on the centre", "what_changes": "the number of SiH₃ groups on the centre", "about": "These values are gathered from the members' own records, and the series may have further members that aren't given here. A pair of members is compared in the methods that have both. The methods disagree on it if two put it in opposite orders, each by more than any stated margin, and it's otherwise too close to tell if one is within that margin. Signs are counted likewise. A percentage is null where the mean size is within the margin. Agreement between methods doesn't show that they're right.", "quantities": [{"quantity": "the free-energy barrier at 25 °C, in kJ/mol, as the largest rise from the separate reactants, their complex or an intermediate", "methods_and_checks": ["Each cluster is a free molecule, whose name gives the bond that breaks after a dash, or as atoms 1 and 2 of its SMILES, and one step's rate isn't a film's etch rate. The functionals' values are def2-TZVPD single points by PySCF 2.15.1, in SMD water unless another continuum is named, on B3LYP-D4's structures, which a learned potential proposed, and with B3LYP-D4's vibrations. Any CCSD(T) is Psi4 1.11's DLPNO, with MP2's correction to the basis limit and ωB97M-V's solvation. The separate reactants are the cluster alone, and the etchant with its waters, each at 1 mol/L but for water, which is pure. Every method's barrier is along the path whose top is the lowest found by ωB97M-V, though it may start from a minimum beside that path, and every method's highest free energy is on that same path, which needn't be the lowest by the other methods. These calculations missed their check against measurements. ωB97M-V's barriers are 13 kJ/mol (17%) off on average for molecules in water, and order 49 of 53 clearly different pairs rightly, but its differences are about as far off as the measured ones are large. Against films' etch rates it's 27 kJ/mol (30%) off for Si, Ge and their compounds, and 44 (54%) too low for metals' oxides. It orders only 24 of 35 clear pairs of films rightly, and wrongly makes nitride faster than silica in dilute HF, and Ge slower than Si in H₂O₂.", "In our oxidations by peroxides, ωB97M-V is on average 14 kJ/mol (about 12% of the barrier) above CCSD(T) at 100 highest saddles whose O–O is over 1.7 Å, by up to 49, but on average level with it at 292 shorter ones. So a barrier with a long O–O is probably too high, and its choice between two mechanisms with unlike O–O lengths is unreliable.", "The products' complex is the lowest oxidised form that was found, which may lie further steps beyond the last saddle."], "members": [{"member": "SiH₃–SiH₃", "note": "Oxidation in several steps. Its record lists a doubt.", "ωB97M-V": 125.2, "PBE0-D3(BJ)": 126.8, "r²SCAN-D4": 120.8, "LC-ωPBE-D3(BJ)": 141.1, "CCSD(T)": 136.6, "ωB97M-V in C-PCM": 134.3}, {"member": "SiH₂(SiH₃)–SiH₃", "note": "Oxidation in several steps. Its record lists a doubt.", "ωB97M-V": 125.7, "PBE0-D3(BJ)": 128.5, "r²SCAN-D4": 122.7, "LC-ωPBE-D3(BJ)": 139.6, "CCSD(T)": 138.0, "ωB97M-V in C-PCM": 135.1}, {"member": "SiH(SiH₃)₂–SiH₃", "note": "Oxidation in several steps.", "ωB97M-V": 136.6, "PBE0-D3(BJ)": 132.8, "LC-ωPBE-D3(BJ)": 156.8, "CCSD(T)": 144.2, "ωB97M-V in C-PCM": 146.5}]}, {"quantity": "the path's highest free energy above the separate reactants at 25 °C, in kJ/mol", "methods_and_checks": ["Each cluster is a free molecule, whose name gives the bond that breaks after a dash, or as atoms 1 and 2 of its SMILES, and one step's rate isn't a film's etch rate. The functionals' values are def2-TZVPD single points by PySCF 2.15.1, in SMD water unless another continuum is named, on B3LYP-D4's structures, which a learned potential proposed, and with B3LYP-D4's vibrations. Any CCSD(T) is Psi4 1.11's DLPNO, with MP2's correction to the basis limit and ωB97M-V's solvation. The separate reactants are the cluster alone, and the etchant with its waters, each at 1 mol/L but for water, which is pure. Every method's barrier is along the path whose top is the lowest found by ωB97M-V, though it may start from a minimum beside that path, and every method's highest free energy is on that same path, which needn't be the lowest by the other methods. These calculations missed their check against measurements. ωB97M-V's barriers are 13 kJ/mol (17%) off on average for molecules in water, and order 49 of 53 clearly different pairs rightly, but its differences are about as far off as the measured ones are large. Against films' etch rates it's 27 kJ/mol (30%) off for Si, Ge and their compounds, and 44 (54%) too low for metals' oxides. It orders only 24 of 35 clear pairs of films rightly, and wrongly makes nitride faster than silica in dilute HF, and Ge slower than Si in H₂O₂.", "In our oxidations by peroxides, ωB97M-V is on average 14 kJ/mol (about 12% of the barrier) above CCSD(T) at 100 highest saddles whose O–O is over 1.7 Å, by up to 49, but on average level with it at 292 shorter ones. So a barrier with a long O–O is probably too high, and its choice between two mechanisms with unlike O–O lengths is unreliable.", "The products' complex is the lowest oxidised form that was found, which may lie further steps beyond the last saddle."], "members": [{"member": "SiH₃–SiH₃", "ωB97M-V": 125.2, "PBE0-D3(BJ)": 126.8, "r²SCAN-D4": 120.8, "LC-ωPBE-D3(BJ)": 141.1, "CCSD(T)": 136.6, "ωB97M-V in C-PCM": 134.3}, {"member": "SiH₂(SiH₃)–SiH₃", "ωB97M-V": 125.7, "PBE0-D3(BJ)": 128.5, "r²SCAN-D4": 122.7, "LC-ωPBE-D3(BJ)": 139.6, "CCSD(T)": 138.0, "ωB97M-V in C-PCM": 135.1}, {"member": "SiH(SiH₃)₂–SiH₃", "ωB97M-V": 136.6, "PBE0-D3(BJ)": 132.8, "LC-ωPBE-D3(BJ)": 156.8, "CCSD(T)": 144.2, "ωB97M-V in C-PCM": 146.5}]}, {"quantity": "the free energy of the whole reaction with the neutral reagent, between separate molecules with no explicit water at 25 °C, in kJ/mol", "methods_and_checks": ["Each cluster is a free molecule, whose name gives the bond that breaks after a dash, or as atoms 1 and 2 of its SMILES, and one step's rate isn't a film's etch rate. The functionals' values are def2-TZVPD single points by PySCF 2.15.1, in SMD water unless another continuum is named, on B3LYP-D4's structures, which a learned potential proposed, and with B3LYP-D4's vibrations. Any CCSD(T) is Psi4 1.11's DLPNO, with MP2's correction to the basis limit and ωB97M-V's solvation. The separate reactants are the cluster alone, and the etchant with its waters, each at 1 mol/L but for water, which is pure.", "Against eight measured equilibria, ωB97M-V's net reactions are 28 kJ/mol (109%) too favourable for the four in which HF replaces a borate's OH, and 6 (47%) off on average for the rest."], "members": [{"member": "SiH₃–SiH₃", "ωB97M-V": -502.7, "PBE0-D3(BJ)": -475.6, "r²SCAN-D4": -489.2, "LC-ωPBE-D3(BJ)": -490.9, "CCSD(T)": -512.1, "ωB97M-V in C-PCM": -504.9}, {"member": "SiH₂(SiH₃)–SiH₃", "ωB97M-V": -490.0, "PBE0-D3(BJ)": -463.2, "r²SCAN-D4": -476.5, "LC-ωPBE-D3(BJ)": -479.0, "CCSD(T)": -498.5, "ωB97M-V in C-PCM": -492.0}, {"member": "SiH(SiH₃)₂–SiH₃", "ωB97M-V": -477.9, "PBE0-D3(BJ)": -451.6, "r²SCAN-D4": -464.6, "LC-ωPBE-D3(BJ)": -467.2, "CCSD(T)": -485.8, "ωB97M-V in C-PCM": -480.0}], "agreement": {"margin": 4.0, "all methods": {"on_each_member's_sign": {"agree": 3, "disagree": 0}, "on_each_pair's_order": {"agree": 3, "disagree": 0}}, "PBE0-D3(BJ) against ωB97M-V": {"on_each_member's_sign": {"agree": 3, "disagree": 0}, "on_each_pair's_order": {"agree": 3, "disagree": 0}, "mean_difference": 26.7, "mean_absolute_difference_as_percent_of_the_mean_size": 5.5, "mean_absolute_difference_in_changes_between_members_as_percent_of_their_mean_size": 3.2}, "r²SCAN-D4 against ωB97M-V": {"on_each_member's_sign": {"agree": 3, "disagree": 0}, "on_each_pair's_order": {"agree": 3, "disagree": 0}, "mean_difference": 13.4, "mean_absolute_difference_as_percent_of_the_mean_size": 2.7, "mean_absolute_difference_in_changes_between_members_as_percent_of_their_mean_size": 0.8}, "LC-ωPBE-D3(BJ) against ωB97M-V": {"on_each_member's_sign": {"agree": 3, "disagree": 0}, "on_each_pair's_order": {"agree": 3, "disagree": 0}, "mean_difference": 11.2, "mean_absolute_difference_as_percent_of_the_mean_size": 2.3, "mean_absolute_difference_in_changes_between_members_as_percent_of_their_mean_size": 4.4}, "CCSD(T) against ωB97M-V": {"on_each_member's_sign": {"agree": 3, "disagree": 0}, "on_each_pair's_order": {"agree": 3, "disagree": 0}, "mean_difference": -8.6, "mean_absolute_difference_as_percent_of_the_mean_size": 1.8, "mean_absolute_difference_in_changes_between_members_as_percent_of_their_mean_size": 6.0}, "ωB97M-V in C-PCM against ωB97M-V": {"on_each_member's_sign": {"agree": 3, "disagree": 0}, "on_each_pair's_order": {"agree": 3, "disagree": 0}, "mean_difference": -2.1, "mean_absolute_difference_as_percent_of_the_mean_size": 0.4, "mean_absolute_difference_in_changes_between_members_as_percent_of_their_mean_size": 0.8}}}]}